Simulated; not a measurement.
{"material": "amorphous Ni₆₁Si₂₃Mg₁₆", "nominal_atomic_percent": {"Mg": 16.0, "Ni": 61.0, "Si": 23.0}, "how_its_cells_were_made": "The learned potential PET-MAD-S 1.6 cooled 6 melts of about 100 atoms (starting temperature 1700 to 1900 K) at 19 to 21 K/ps, with its pressure corrected to DFT's, to 45% of their starting temperature, and then to 300 K in a few ps. VASP, in r²SCAN at one k-point, without spin, then relaxed each glass's atoms and volume at 0 K. So fast a quench leaves more disorder than a real glass has, and the composition may really crystallise or unmix.", "cell": "Number 5 of 6. One cell's values scatter about the glass's.", "atoms_in_the_cell": {"Mg": 16, "Ni": 61, "Si": 23}, "structure": {"method": "A learned potential's quench, relaxed in r²SCAN by VASP.", "cubic_cell_side_angstrom": 10.622, "positions_angstrom": {"Mg": [[9.61, 4.13, 4.62], [8.52, 4.09, 0.79], [7.64, 7.16, 4.83], [3.45, 1.71, 2.88], [3.38, 7.61, 2.58], [4.65, 6.04, 0.58], [6.15, 2.24, 4.45], [2.79, 6.98, 9.25], [3.71, 3.88, 5.14], [9.13, 7.02, 0.73], [6.18, 3.53, 9.9], [0.63, 0.92, 3.91], [6.05, 9.68, 7.01], [7.2, 10.15, 3.97], [10.29, 9.68, 1.81], [4.9, 8.34, 4.87]], "Ni": [[4.32, 1.96, 9.26], [6.91, 8.03, 0.28], [2.12, 2.56, 10.04], [7.34, 4.96, 7.77], [6.44, 1.44, 8.27], [5.49, 6.06, 3.61], [3.37, 6.37, 4.94], [7.02, 10.17, 1.42], [8.94, 9.89, 10.37], [0.3, 8.24, 10.04], [1.46, 3.49, 3.95], [0.32, 2.4, 8.49], [5.18, 5.8, 8.64], [0.51, 9.08, 6.2], [8.79, 1.59, 4.17], [7.58, 3.55, 2.99], [8.5, 7.88, 8.98], [0.12, 3.7, 10.56], [8.55, 5.72, 3.07], [4.18, 7.76, 7.24], [8.16, 8.26, 2.54], [6.83, 4.55, 5.25], [1.18, 7.33, 1.52], [9.91, 4.44, 7.17], [0.35, 6.94, 7.91], [4.26, 9.99, 8.86], [3.15, 9.94, 6.51], [6.85, 5.83, 1.53], [1.27, 5.17, 5.99], [1.32, 4.68, 8.61], [1.46, 8.24, 4.09], [3.27, 5.36, 7.24], [4.78, 10.06, 2.66], [8.82, 0.55, 8.27], [0.9, 0.7, 6.96], [9.27, 5.41, 9.26], [6.83, 9.85, 9.34], [4.52, 8.88, 0.49], [7.43, 0.86, 6.14], [6.69, 7.27, 7.3], [3.27, 4.84, 2.69], [2.33, 5.02, 0.35], [1.04, 1.25, 1.21], [9.51, 2.17, 6.51], [5.21, 3.59, 7.31], [10.3, 6.88, 5.41], [10.03, 2.7, 2.29], [0.6, 0.13, 9.69], [5.89, 1.88, 1.78], [8.57, 8.8, 6.65], [2.19, 9.93, 2.24], [1.88, 9.11, 8.31], [2.7, 1.51, 5.4], [0.21, 5.13, 2.07], [3.24, 0.55, 0.39], [7.56, 1.37, 10.45], [8.63, 3.01, 8.89], [9.6, 9.08, 4.33], [2.73, 2.81, 7.54], [3.98, 3.24, 0.84], [4.9, 0.26, 5.02]], "Si": [[0.97, 2.93, 6.16], [3.59, 4.21, 9.22], [5.29, 5.86, 6.21], [10.15, 9.32, 8.24], [8.11, 1.49, 2.04], [2.47, 0.75, 8.6], [7.46, 2.98, 6.85], [4.51, 1.35, 6.96], [1.66, 3.34, 1.68], [5.49, 4.09, 2.35], [9.77, 1.63, 10.49], [2.19, 9.2, 0.11], [7.15, 6.07, 9.83], [2.93, 10.07, 4.29], [10.16, 7.24, 3.14], [0.53, 6.02, 10.27], [1.48, 5.87, 3.83], [5.46, 8.02, 9.15], [5.95, 8.03, 2.31], [9.49, 0.07, 5.87], [8.87, 6.51, 7.14], [5.43, 0.47, 0.02], [2.06, 7.46, 6.45]]}}, "density": {"method": "The volume that VASP's r²SCAN gave after the learned potential's quench.", "known_error": "Against 31 measured amorphous metals it was 3% high on average, and its root-mean-square error in a change was 9%.", "g_per_cm3": 6.39}, "resistivity": {"method": "Calculated by the Kubo–Greenwood formula, in r²SCAN without spin, by our plane-wave PAW DFT code, at 500 eV on a shifted 3×3×3 mesh. The formula's delta function is broadened to a half-width of 0.1 eV at 1/e of its height. The conductivity is averaged over the axes. The structure is VASP's relaxed one, with no thermal motion, so the temperature enters only by the Fermi function. Spin–orbit coupling, localisation beyond the cell, and a real sample's impurities, voids and surfaces are left out.", "known_error": "It narrowly missed our bar on 93 measured amorphous metals with under 40% of Mn, Fe and Co. It was about 10% low on average, and the root-mean-square error of the logarithm was 26% (32% among films), against 53% for one constant. By a split made afterwards, the 71 that are based on transition metals give 21% against 28%, with 83% of clearly different pairs in the right order, where our bar is 85%. All ten that measure over 300 µΩ cm came out at 0.4 to 0.7 of that. Only one of the 93 held nitrogen, and none was a boride or phosphide of an early transition metal.", "cautions": ["Some of these results are doubtful; see the notes after them."], "at_300_k_microohm_cm": 107.0, "at_other_broadenings_microohm_cm": {"0.05 eV": 116.0, "0.2 eV": 116.0, "0.4 eV": 137.0}, "notes_on_the_results": {"cautions": ["In this cell, the program found no broadening at which the conductivity is level at 300 K.", "Among the checked alloys that were calculated at 100 to 200 µΩ cm, one constant did as well as this method (22%), so a small difference from another such alloy may not be real."]}}, "density_of_states": {"method": "Our sums over the same levels, in r²SCAN without spin, by our plane-wave PAW DFT code, each broadened by exp(−x²/s²) with s = 0.15 eV, and counting both spins.", "known_error": "It wasn't checked against measurements. A measured Sommerfeld coefficient is larger than the bare one, by the electrons' coupling to vibrations and spins.", "at_the_fermi_level_per_ev_and_atom": 0.55}, "run_times": ["r²SCAN ground state and Kubo–Greenwood sums in our DFT code (100 atoms): 172 s on 16 vCPUs (AMD EPYC)."]}